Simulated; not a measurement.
{"formula": "BaHBr", "space_group": "P4/nmm", "property": "effective masses", "method": {"name": "r²SCAN+rVV10 without spin–orbit coupling or phonons, as the bare bands' conductivity masses, averaged over each edge's carriers at 300 K", "program": "The DFT code and BoltzTraP2 26.3.1", "known_error": "In our tests against HSE06 with spin–orbit coupling, r²SCAN's mean masses were 8% off for the electrons of 12 semiconductors and 13% off for the holes of nine, which were mostly too light."}, "notes": ["A carrier's mass is the harmonic mean over directions.", "The distance to the next band is the least at one k-point, among the states within 0.1 eV of the edge.", "The remaining notes are on the crystal's structure and ground state.", "The gap in r²SCAN+rVV10 is typically 20 to 30% too narrow, by our tests."], "values": {"electron_mass_mₑ": 0.52, "electron_masses_by_direction_mₑ": {"in the ab plane": 0.44, "along c": 0.8}, "electron_density_of_states_mass_mₑ": 0.53, "effective_density_of_conduction_states_at_300_K_per_cm3": 9.7e+18, "conduction_bottom_at": "Z", "distance_to_the_next_conduction_band_eV": 1.06, "hole_mass_mₑ": 1.1, "hole_masses_by_direction_mₑ": {"in the ab plane": 2.6, "along c": 0.53}, "hole_density_of_states_mass_mₑ": 1.4, "effective_density_of_valence_states_at_300_K_per_cm3": 4.2e+19, "valence_top_at": "Z", "distance_to_the_next_valence_band_eV": 0.7}, "structure": {"origin_choice": 2, "cell": {"a": 4.52, "c": 7.32}, "sites": [["Ba", "2c", 0.25, 0.25, 0.1943], ["H", "2a", 0.75, 0.25, 0], ["Br", "2c", 0.25, 0.25, 0.6568]], "relaxed_in": "r²SCAN+rVV10", "starting_structure": "a measured one from the Crystallography Open Database"}, "ground_state": {"method": "r²SCAN+rVV10", "program": "dft", "energy_above_hull_meV_per_atom": 0, "magnetic_order": "none"}, "run_times": {"this_property": ["r²SCAN+rVV10 single point with band energies, 3 runs (6 atoms, 64 k-points): from 6 s (bands at 50 k-points) to 9 s (bands at 105 k-points) on 4 vCPUs (AMD EPYC), summing to 24 s.", "r²SCAN+rVV10 single point with band energies, 2 runs (6 atoms, 64 k-points, bands at 320 k-points): 5 s each on 16 vCPUs (AMD EPYC).", "BoltzTraP2, band interpolation and Boltzmann transport (6 atoms, 3 bands, 246 irreducible k-points): 4 s on 4 vCPUs (AMD EPYC).", "Together these used 4.5 vCPU-minutes."]}}